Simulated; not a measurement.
{"series": "Ir(CH2CHCH2)(CO)* → Ir(CH2CHCH2)* + CO*, on the clean faces of conductors", "what_changes": "the face", "about": "These values are gathered from the members' own records, and the series may have further members that aren't given here. A pair of members is compared in the methods that have both. The methods disagree on it if two put it in opposite orders, each by more than any stated margin, and it's otherwise too close to tell if one is within that margin. Signs are counted likewise. A percentage is null where the mean size is within the margin. Agreement between methods doesn't show that they're right.", "quantities": [{"quantity": "the reaction's energy, in eV", "methods_and_checks": ["Plane-wave PAW DFT. rev-vdW-DF2 made the structures and vibrations, from starts that learned potentials proposed, and r²SCAN+rVV10, optB88-vdW and RPBE are single points on those structures. optB88-vdW is close kin to rev-vdW-DF2, so their agreement shows little, and RPBE has no dispersion, so it binds large fragments too weakly. A star marks what is adsorbed. Each fragment is alone in its cell on a clean face, where a film that grows is crowded and rough. Energies are electronic, with no zero-point energy unless they say so. Against 9 binding energies of H, O and small molecules on Ru, Rh and Ir, derived from measurements, the mean absolute error was 0.33 eV (29% of the mean size) in rev-vdW-DF2, 0.49 (43%) in r²SCAN+rVV10, 0.33 (29%) in optB88-vdW and 0.29 (25%) in RPBE. In rev-vdW-DF2, all of them were too strong. RPBE's error is mostly that of NH₃ and two alkanes, which it binds too weakly or not at all. In rev-vdW-DF2, 7 differences between them of over 0.2 eV (0.61 on average) were 25% off, and 100% had the right sign. So rev-vdW-DF2 missed our pass mark (0.2 eV and 25%, with differences under 50% off and 85% right in sign). Trends between faces are barely tested. No measured case had a halogen, a precursor or a large ligand, or was on Mo or a compound. In all 26 whole reactions that were checked against tabulated enthalpies (of metal halides, carbonyls and RuO₄), all four methods put the way from the gaseous precursor to the film too far uphill, by a mean 1.6 to 1.9 eV a molecule (47% to 57% of the mean size). Their spread doesn't show this error, and how it's shared among the steps is unknown."], "members": [{"member": "Ir(100)", "rev-vdW-DF2": -0.06, "r²SCAN+rVV10": -0.08, "optB88-vdW": -0.13, "RPBE": -0.16}, {"member": "Ir(111)", "rev-vdW-DF2": -0.16, "r²SCAN+rVV10": -0.19, "optB88-vdW": -0.18, "RPBE": -0.32}, {"member": "Ir(211)", "rev-vdW-DF2": -0.23, "r²SCAN+rVV10": -0.3, "optB88-vdW": -0.21, "RPBE": -0.4}, {"member": "IrAl(110)", "rev-vdW-DF2": 0.01, "r²SCAN+rVV10": -0.04, "optB88-vdW": 0.0, "RPBE": -0.13}, {"member": "IrSi(011)", "rev-vdW-DF2": 0.21, "r²SCAN+rVV10": 0.27, "optB88-vdW": 0.25, "RPBE": 0.15}], "agreement": {"margin": 0.05, "all methods but RPBE": {"on_each_member's_sign": {"agree": 4, "disagree": 0, "too_close_to_tell": 1}, "on_each_pair's_order": {"agree": 7, "disagree": 0, "too_close_to_tell": 3}}, "all methods": {"on_each_member's_sign": {"agree": 4, "disagree": 0, "too_close_to_tell": 1}, "on_each_pair's_order": {"agree": 7, "disagree": 0, "too_close_to_tell": 3}}, "r²SCAN+rVV10 against rev-vdW-DF2": {"on_each_member's_sign": {"agree": 4, "disagree": 0, "too_close_to_tell": 1}, "on_each_pair's_order": {"agree": 9, "disagree": 0, "too_close_to_tell": 1}, "mean_difference": -0.022, "mean_absolute_difference_as_percent_of_the_mean_size": 34.3, "mean_absolute_difference_in_changes_between_members_as_percent_of_their_mean_size": 27.6}, "optB88-vdW against rev-vdW-DF2": {"on_each_member's_sign": {"agree": 4, "disagree": 0, "too_close_to_tell": 1}, "on_each_pair's_order": {"agree": 8, "disagree": 0, "too_close_to_tell": 2}, "mean_difference": -0.008, "mean_absolute_difference_as_percent_of_the_mean_size": 23.9, "mean_absolute_difference_in_changes_between_members_as_percent_of_their_mean_size": 24.8}, "RPBE against rev-vdW-DF2": {"on_each_member's_sign": {"agree": 4, "disagree": 0, "too_close_to_tell": 1}, "on_each_pair's_order": {"agree": 9, "disagree": 0, "too_close_to_tell": 1}, "mean_difference": -0.126, "mean_absolute_difference_as_percent_of_the_mean_size": 94.0, "mean_absolute_difference_in_changes_between_members_as_percent_of_their_mean_size": 26.7}}}, {"quantity": "the barrier, as the rise from the reactants to the highest of them, the top and the products, in eV", "methods_and_checks": ["Plane-wave PAW DFT. rev-vdW-DF2 made the structures and vibrations, from starts that learned potentials proposed, and r²SCAN+rVV10, optB88-vdW and RPBE are single points on those structures. optB88-vdW is close kin to rev-vdW-DF2, so their agreement shows little, and RPBE has no dispersion, so it binds large fragments too weakly. A star marks what is adsorbed. Each fragment is alone in its cell on a clean face, where a film that grows is crowded and rough. Energies are electronic, with no zero-point energy unless they say so. Against 15 barriers of small molecules on Ru, Rh, Ir and NiAl, derived from measurements (three are those of functionals that match molecular beams, one of them RPBE), the mean absolute error was 0.41 eV (46% of the mean size) in rev-vdW-DF2, 0.50 (55%) in r²SCAN+rVV10, 0.35 (39%) in optB88-vdW and 0.16 (18%) in RPBE. On average rev-vdW-DF2 put the 7 from the gas 0.56 eV (77%) too low, the 5 splittings on the surface 0.29 eV (31%) too low and the 3 recombinations 0.28 eV (22%) too high. In rev-vdW-DF2, 29 differences between them of over 0.2 eV (0.87 on average) were 58% off, and 86% had the right sign. So rev-vdW-DF2 missed our pass mark (0.2 eV and 25%, with differences under 50% off and 85% right in sign). RPBE met it. Trends between faces are barely tested. No measured case had a halogen, a precursor or a large ligand, or was on Mo or a silicide. In all 26 whole reactions that were checked against tabulated enthalpies (of metal halides, carbonyls and RuO₄), all four methods put the way from the gaseous precursor to the film too far uphill, by a mean 1.6 to 1.9 eV a molecule (47% to 57% of the mean size). Their spread doesn't show this error, and how it's shared among the steps is unknown."], "members": [{"member": "Ir(100)", "rev-vdW-DF2": 0.31, "r²SCAN+rVV10": 0.32, "optB88-vdW": 0.22, "RPBE": 0.01}, {"member": "Ir(111)", "rev-vdW-DF2": 0.22, "r²SCAN+rVV10": 0.19, "optB88-vdW": 0.19, "RPBE": 0.18}, {"member": "Ir(211)", "rev-vdW-DF2": 0.61, "r²SCAN+rVV10": 0.63, "optB88-vdW": 0.61, "RPBE": 0.6}, {"member": "IrAl(110)", "rev-vdW-DF2": 0.61, "r²SCAN+rVV10": 0.68, "optB88-vdW": 0.57, "RPBE": 0.59}, {"member": "IrSi(011)", "rev-vdW-DF2": 0.84, "r²SCAN+rVV10": 0.89, "optB88-vdW": 0.83, "RPBE": 0.56}], "agreement": {"margin": 0.05, "all methods but RPBE": {"on_each_member's_sign": {"agree": 5, "disagree": 0}, "on_each_pair's_order": {"agree": 8, "disagree": 0, "too_close_to_tell": 2}}, "all methods": {"on_each_member's_sign": {"agree": 4, "disagree": 0, "too_close_to_tell": 1}, "on_each_pair's_order": {"agree": 6, "disagree": 1, "too_close_to_tell": 3}}, "r²SCAN+rVV10 against rev-vdW-DF2": {"on_each_member's_sign": {"agree": 5, "disagree": 0}, "on_each_pair's_order": {"agree": 9, "disagree": 0, "too_close_to_tell": 1}, "mean_difference": 0.024, "mean_absolute_difference_as_percent_of_the_mean_size": 6.9, "mean_absolute_difference_in_changes_between_members_as_percent_of_their_mean_size": 15.6}, "optB88-vdW against rev-vdW-DF2": {"on_each_member's_sign": {"agree": 5, "disagree": 0}, "on_each_pair's_order": {"agree": 8, "disagree": 0, "too_close_to_tell": 2}, "mean_difference": -0.034, "mean_absolute_difference_as_percent_of_the_mean_size": 6.6, "mean_absolute_difference_in_changes_between_members_as_percent_of_their_mean_size": 13.6}, "RPBE against rev-vdW-DF2": {"on_each_member's_sign": {"agree": 4, "disagree": 0, "too_close_to_tell": 1}, "on_each_pair's_order": {"agree": 6, "disagree": 1, "too_close_to_tell": 3}, "mean_difference": -0.13, "mean_absolute_difference_as_percent_of_the_mean_size": 25.1, "mean_absolute_difference_in_changes_between_members_as_percent_of_their_mean_size": 54.5}}}]}